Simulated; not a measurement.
{"formula": "CaB2O(OH)6·2H2O", "space_group": "P-1", "property": "electric field gradients and quadrupole couplings", "method": {"name": "r²SCAN+rVV10", "program": "dft", "known_error": "In our tests on 74 crystals, 83 quadrupole couplings of various elements lay typically 10% from the measured ones, and within 25% four times in five, though small ones can be far off."}, "notes": ["The gradients are for atoms at rest. Vzz is the tensor's principal value of largest size. A coupling is the size of eQVzz/h, for the isotope's tabulated quadrupole moment Q (Stone, IAEA, INDC(NDS)-0833, 2021). A site's number counts its element's sites in the structure's order.", "Our tests had no ²H. Where water or a CH₃, NH₃ or NH₄ group turns, a measured coupling is an average, and can be far smaller.", "The remaining notes are on the crystal's structure and ground state.", "The gap in r²SCAN+rVV10 is typically 20 to 30% too narrow, by our tests."], "caution": "Some of these results are doubtful; see the notes after them.", "values": {"sites": {"Ca": {"Vzz_1e21_V_per_m2": -2.4, "asymmetry": 0.64, "isotope": "43Ca", "quadrupole_coupling_size_MHz": 2.37, "highest_NQR_line_MHz": 0.486}, "H1": {"Vzz_1e21_V_per_m2": 2.75, "asymmetry": 0.14, "isotope": "2H", "quadrupole_coupling_size_MHz": 0.19, "highest_NQR_line_MHz": 0.149}, "H2": {"Vzz_1e21_V_per_m2": 3.51, "asymmetry": 0.11, "isotope": "2H", "quadrupole_coupling_size_MHz": 0.243, "highest_NQR_line_MHz": 0.189}, "H3": {"Vzz_1e21_V_per_m2": 3.33, "asymmetry": 0.1, "isotope": "2H", "quadrupole_coupling_size_MHz": 0.23, "highest_NQR_line_MHz": 0.178}, "H4": {"Vzz_1e21_V_per_m2": 3.08, "asymmetry": 0.09, "isotope": "2H", "quadrupole_coupling_size_MHz": 0.213, "highest_NQR_line_MHz": 0.164}, "H5": {"Vzz_1e21_V_per_m2": 2.92, "asymmetry": 0.09, "isotope": "2H", "quadrupole_coupling_size_MHz": 0.202, "highest_NQR_line_MHz": 0.156}, "H6": {"Vzz_1e21_V_per_m2": 2.77, "asymmetry": 0.1, "isotope": "2H", "quadrupole_coupling_size_MHz": 0.191, "highest_NQR_line_MHz": 0.148}, "H7": {"Vzz_1e21_V_per_m2": 3.74, "asymmetry": 0.08, "isotope": "2H", "quadrupole_coupling_size_MHz": 0.258, "highest_NQR_line_MHz": 0.199}, "H8": {"Vzz_1e21_V_per_m2": 3.56, "asymmetry": 0.09, "isotope": "2H", "quadrupole_coupling_size_MHz": 0.246, "highest_NQR_line_MHz": 0.19}, "H9": {"Vzz_1e21_V_per_m2": 3.55, "asymmetry": 0.1, "isotope": "2H", "quadrupole_coupling_size_MHz": 0.245, "highest_NQR_line_MHz": 0.19}, "H10": {"Vzz_1e21_V_per_m2": 3.39, "asymmetry": 0.09, "isotope": "2H", "quadrupole_coupling_size_MHz": 0.234, "highest_NQR_line_MHz": 0.181}, "B1": {"Vzz_1e21_V_per_m2": -0.3, "asymmetry": 0.58, "Vzz_axis": "towards a neighbouring O", "isotope": "11B", "quadrupole_coupling_size_MHz": 0.291, "highest_NQR_line_MHz": 0.154}, "B2": {"Vzz_1e21_V_per_m2": -0.27, "asymmetry": 0.98, "isotope": "11B", "quadrupole_coupling_size_MHz": 0.263, "highest_NQR_line_MHz": 0.151}, "O1": {"Vzz_1e21_V_per_m2": -12.1, "asymmetry": 0.87, "isotope": "17O", "quadrupole_coupling_size_MHz": 7.49, "highest_NQR_line_MHz": 2.02}, "O2": {"Vzz_1e21_V_per_m2": 10.1, "asymmetry": 0.84, "isotope": "17O", "quadrupole_coupling_size_MHz": 6.28, "highest_NQR_line_MHz": 1.71}, "O3": {"Vzz_1e21_V_per_m2": 9.37, "asymmetry": 0.56, "isotope": "17O", "quadrupole_coupling_size_MHz": 5.8, "highest_NQR_line_MHz": 1.65}, "O4": {"Vzz_1e21_V_per_m2": 10.0, "asymmetry": 0.88, "isotope": "17O", "quadrupole_coupling_size_MHz": 6.2, "highest_NQR_line_MHz": 1.67}, "O5": {"Vzz_1e21_V_per_m2": 11.1, "asymmetry": 0.83, "isotope": "17O", "quadrupole_coupling_size_MHz": 6.88, "highest_NQR_line_MHz": 1.87}, "O6": {"Vzz_1e21_V_per_m2": 10.7, "asymmetry": 0.79, "isotope": "17O", "quadrupole_coupling_size_MHz": 6.65, "highest_NQR_line_MHz": 1.82}, "O7": {"Vzz_1e21_V_per_m2": 11.0, "asymmetry": 0.75, "isotope": "17O", "quadrupole_coupling_size_MHz": 6.81, "highest_NQR_line_MHz": 1.88}, "O8": {"Vzz_1e21_V_per_m2": -10.5, "asymmetry": 0.99, "isotope": "17O", "quadrupole_coupling_size_MHz": 6.5, "highest_NQR_line_MHz": 1.72}, "O9": {"Vzz_1e21_V_per_m2": 11.4, "asymmetry": 0.85, "isotope": "17O", "quadrupole_coupling_size_MHz": 7.06, "highest_NQR_line_MHz": 1.91}}}, "structure": {"cell": {"a": 6.451, "b": 7.709, "c": 8, "alpha": 68.81, "beta": 68.27, "gamma": 74.08}, "sites": [["Ca", "2i", 0.0952, 0.501, 0.2366], ["H", "2i", 0.0873, 0.1766, 0.6062], ["H", "2i", 0.1525, 0.7513, 0.4205], ["H", "2i", 0.2106, 0.1952, 0.0451], ["H", "2i", 0.1781, 0.8999, 0.0422], ["H", "2i", 0.2625, 0.9954, 0.2731], ["H", "2i", 0.3063, 0.934, 0.4763], ["H", "2i", 0.3805, 0.982, 0.6937], ["H", "2i", 0.4078, 0.2663, 0.7043], ["H", "2i", 0.3975, 0.4197, 0.4464], ["H", "2i", 0.5083, 0.3243, 0.9939], ["B", "2i", 0.1244, 0.8219, 0.8435], ["B", "2i", 0.3499, 0.4991, 0.7926], ["O", "2i", 0.0138, 0.7068, 0.4422], ["O", "2i", 0.1186, 0.0944, 0.1175], ["O", "2i", 0.1522, 0.6461, 0.8058], ["O", "2i", 0.2061, 0.784, 0.006], ["O", "2i", 0.2412, 0.9692, 0.6814], ["O", "2i", 0.3016, 0.3845, 0.6995], ["O", "2i", 0.3557, 0.3832, 0.9857], ["O", "2i", 0.3619, 0.9123, 0.3503], ["O", "2i", 0.4319, 0.4363, 0.3124]], "relaxed_in": "r²SCAN+rVV10", "starting_structure": "a measured one from the Crystallography Open Database"}, "ground_state": {"method": "r²SCAN+rVV10", "program": "dft", "energy_above_hull_meV_per_atom": 0, "magnetic_order": "none"}, "notes_on_the_results": {"notes": ["By Löwdin's projections, B1's p orbital along the axis of Vzz holds 0.59 electrons, and the two across it 0.58 each on average; B2's p orbital along the axis of Vzz holds 0.59 electrons, and the two across it 0.58 each on average. These counts move charge from anions to cations, so they compare only between sites with like neighbours, and to about 0.03 electron. In our tests an imbalance of under 0.2 electron followed the gradient poorly.", "Where the asymmetry is near 1, Vzz's sign and axis say little."]}, "run_times": {"this_property": ["r²SCAN+rVV10 single point with electric field gradients (44 atoms, 120 k-points): 16 s on 16 vCPUs (AMD EPYC).", "r²SCAN+rVV10 single point (44 atoms, 120 k-points): 21 s on 16 vCPUs (AMD EPYC).", "Together these used 9.9 vCPU-minutes."]}}